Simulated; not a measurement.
{"formula": "Ca4MgIn3", "space_group": "R-3m", "property": "optical response and colour of a metal", "method": {"name": "r²SCAN", "program": "dft", "known_error": "In our tests on 21 metals, its reflectance near 633 nm missed the measured one by 4 percentage points in the median, but by 19 to 28 in copper, TiN and AuAl₂, and in an earlier test by 38 in VN."}, "notes": ["The spectrum is that of independent particles, without local fields or spin–orbit coupling. The free electrons' damping isn't calculated, but taken as 0.1 eV. The transitions between bands are smeared by 0.1 eV, and their lifetimes, which would smooth peaks and dips, are left out.", "A reflectance is a flat surface's at normal incidence, and the colour is that of its mirror reflection in daylight. They and ε are means over polarisations. The film is free-standing and has that mean ε, and the sunlight is AM1.5G. The sphere is far smaller than the wavelength, and a value for a range is a mean over photon energy. The dip is the lowest clear local minimum from 390 to 750 nm, and its place is only rough.", "The lowest plasmon is taken as the first energy at which ε₁ rises through zero with an ε₂ under 2, or under 5 if that zero is sharp. The strongest peak of energy loss can lie far higher. Over 8 eV ε₁ often grazes zero, so the plasmon can be many eV wide, and another zero could have counted. Its energy hasn't been tested against measurement."], "values": {"unscreened_plasma_energy_of_free_electrons_eV": 4.31, "polarisation_of_plasmon_and_onset": "none, as they are those of the mean ε", "lowest_plasmon_eV": 10.38, "interband_onset_eV": null, "reflectance_percent": {"450 nm": 62, "550 nm": 58, "633 nm": 53, "650 nm": 55}, "permittivity_at_633_nm": {"ε1": -3.7, "ε2": 13}, "dip_in_reflectance": {"wavelength_nm": 610, "reflectance_percent": 52}, "interband_ε2": {"0.5 eV": 84, "0.75 eV": 21, "1 eV": 9.9, "1.25 eV": 14, "1.5 eV": 18, "2 eV": 13, "3 eV": 6.9, "5 eV": 2.9}, "plasmonic_quality_−ε1/ε2_at_633_nm": 0.29, "colour_CIELAB": {"L*": 80, "a*": -3, "b*": -5, "C*": 5}, "sunlight_absorbed_by_an_opaque_piece_percent": 35, "daylight_through_a_10_nm_film_percent": 29, "width_of_hyperbolic_range_eV": 0.0, "absorption_of_a_small_sphere_in_water_um2_per_um3": {"400 to 700 nm": 23, "700 to 1350 nm": 7.4}, "mean_interband_ε2_from_800_to_2500_nm": 21}, "structure": {"cell": {"a": 5.454, "c": 26.734}, "sites": [["Ca", "6c", 0, 0, 0.1273], ["Ca", "6c", 0, 0, 0.3776], ["Mg", "3a", 0, 0, 0], ["In", "3b", 0, 0, 0.5], ["In", "6c", 0, 0, 0.2544]], "relaxed_in": "r²SCAN", "starting_structure": "a calculated one from the Alexandria database"}, "ground_state": {"method": "r²SCAN", "program": "dft", "energy_above_hull_meV_per_atom": 3, "magnetic_order": "none"}, "notes_on_the_results": {"notes": ["The DFT code found the electrons' ground state again for the spectrum, with its own PAW datasets, at the structure that an earlier build had relaxed. The spectrum's ε₁ includes, at each photon energy, the part from the empty bands above those that are summed, and from the atoms' cores where their datasets allow that.", "With the transitions between bands, the lowest plasmon lies at 10.38 eV, where the mean ε₁ rises through zero and ε₂, with the free electrons' part, is 0.35.", "Up to 8 eV, the mean ε₂ of the transitions between bands has a local peak of 18 at 1.5 eV. It is already over 1 at 0.3 eV, the lowest energy that is looked at, so no onset is given. A clear window, in which it stays under 1 just above the plasmon, is looked for only where the plasmon lies under 5 eV.", "At 633 nm, depending on the polarisation, it reflects 52% across c and 55% along c, a contrast of 3 points.", "The absorption of a small sphere of it in water has no strong, clear peak between 0.5 and 5 eV, but rises to 171 μm² per μm³ by 5 eV. The sphere's plasmon needs ε₁ near −3.5 and a small ε₂.", "ε₁ only grazes zero at the plasmon of 10.38 eV, so a small change in ε₁ would remove that crossing. At energies just above the plasmon it stays under 0.02, and it turns negative again at 10.50 eV. Its widest positive stretch after that is from 11.14 eV to the spectrum's end, at 21.49 eV."]}, "run_times": {"this_property": ["r²SCAN single point with independent-particle optics (8 atoms, 256 k-points, 83 empty bands, k·p interpolation between the k-points): 66 s on 16 vCPUs (Intel Xeon)."]}}